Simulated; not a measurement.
{"formula": "Zn2Mo3O8", "space_group": "P6_3mc", "property": "the paramagnet's gap, local moments and mass enhancement, from its d electrons' repulsion", "method": {"name": "DFT+DMFT, starting from the crystal as relaxed in r²SCAN+U (U = 2.7 eV on Mo)", "program": "w2dynamics 1.1.5; Quantum ESPRESSO 7.5; TRIQS 4.0.2", "settings": {"double_counting": "following", "bands": "pbesol", "kelvin": 600, "anion_u": true}, "run_in": "PBEsol+DMFT at 600 K", "by_quantity": ["band gap: PBEsol+DMFT at 600 K, paramagnetic"], "in_general": "Dynamical mean-field theory solves open d shells' density–density repulsion by quantum Monte Carlo, without magnetic order, spin–orbit coupling or correlations between atoms. It starts from DFT, with a fixed U lowering anions' p levels. U is from linear response (±0.5 eV), and J 70% of the atom's. Gaps are mostly within 1 eV of measurement (Fe₂O₃'s is nearly doubled), γ within about threefold. Some Mott insulators stay metallic. This calculation starts from PBEsol's bands. In our tests its gaps on r²SCAN's and PBEsol's bands differed by up to about 0.8 eV, either way. On r²SCAN's its γ was lower in 9 of 10 metals, typically by 15%, and so further below measurement in 8. On r²SCAN's bands over a third of the high-spin oxides of Mn, Fe and Co didn't settle, and so got no values. On PBEsol's, the fluoride MnF₂'s gap is 2 to 4 eV too narrow. Quantum ESPRESSO gives the bands and U. TRIQS gives the orbitals and lattice sums, and w2dynamics the Monte Carlo, which TRIQS repeats. Our own scripts run the loop, fit the self-energy, and derive gaps, masses and γ.", "caveats": ["A broad band may give none, though it holds many states. The gap is found from a self-energy that is continued from imaginary frequencies, so gaps that differ by under about 0.4 eV may differ only by noise.", "Hund's coupling, the double counting and the use of a U on anions were chosen here to suit measured gaps, masses and heat capacities, perhaps including this crystal's."]}, "notes": ["DFT+DMFT of the paramagnet at 600 K, by w2dynamics and TRIQS on Quantum ESPRESSO's PBEsol bands without spin. The p levels are lowered by a fixed U, from linear response in other compounds: 8 eV on O. The d shells have U from linear response and J at 70% of the free atom's: 3.7 and 0.53 eV for Mo."], "values": {"paramagnet's_state_by_DMFT_(insulator_semimetal_bad_metal_damped_metal_or_Fermi_liquid)": "insulator", "paramagnet's_gap_by_DMFT_in_eV": 1.4, "magnetic_ions'_share_of_the_states_at_the_poorer_edge_of_the_gap_by_DMFT_taken_as_0_if_there_is_no_gap_or_a_wide_band_sets_it_in_%": 0, "mass_enhancement_by_DMFT": null, "electronic_heat_capacity_coefficient_γ_by_DMFT_per_formula_unit_in_mJ/(mol_K²)": null, "paramagnet's_largest_lasting_local_moment_along_one_axis_by_DMFT_in_μB": 0, "largest_instantaneous_local_moment_along_one_axis_by_DMFT_in_μB": 1.57}, "structure": {"cell": {"a": 5.773, "c": 9.91}, "sites": [["Zn", "2b", "1/3", "2/3", 0], ["Zn", "2b", "1/3", "2/3", 0.4318], ["Mo", "6c", 0.1454, 0.8546, 0.6982], ["O", "2a", 0, 0, 0.0554], ["O", "2b", "1/3", "2/3", 0.8039], ["O", "6c", 0.1669, 0.8331, 0.3146], ["O", "6c", 0.4882, 0.5118, 0.5831]], "relaxed_in": "r²SCAN+U (U = 2.7 eV on Mo)", "starting_structure": "a measured one from the Crystallography Open Database"}, "notes_on_the_results": {"notes": ["The paramagnet is an insulator, with a gap of 1.4 eV, where the bands have a gap of 1.5 eV. In their nearest 0.5 eV, the main bodies of states are 77% Mo d on the filled side and 75% Mo d on the empty one.", "Mo's d shell holds 3.73 electrons with its share of the bonds (3.81 in the bands), and that number fluctuates by ±1.10. Electrons in each orbital: t₂g 1.05; t₂g 1.16; t₂g 0.58; eg 0.45; eg 0.50.", "Mo's moment is 1.57 μB at any instant, as a root mean square along one axis, and 0.00 μB of that lasts rather than being screened. Its d states peak at about −7.2, −0.8, +1.1, +2.5 and +4.5 eV from the middle of the gap. Peaks that lie over 1 eV away are rough, and may merge. A broad band may give none, though it holds many states. The gap is found from a self-energy that is continued from imaginary frequencies, so gaps that differ by under about 0.4 eV may differ only by noise."]}, "run_times": {"this_calculation": ["Quantum ESPRESSO, DFPT@PBEsol linear-response Hubbard U with its ground state (26 atoms, 1 perturbed atom, coarse k- and q-meshes): 23 min on 16 vCPUs (AMD EPYC)."]}}